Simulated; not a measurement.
{"formula": "Ca3CuIrO6", "space_group": "C2/c", "property": "Bader charges", "method": {"name": "r²SCAN, with Bader's analysis of the density", "program": "our DFT code", "known_error": "In our tests on over 100 crystals, our DFT code's and VASP's mean charges of an element differed by 0.01 e in the median, and by about 0.3 e at most, in perchlorates, where our DFT code's match a calculation with all the electrons."}, "notes": ["A Bader charge is not an oxidation state: in a salt it's usually smaller, and in an alloy it also counts how the atoms share the space.", "Our own script averages the atoms' charges, and gives any maximum of the density on a bond between two like atoms of a non-metal or metalloid to those atoms.", "The values leave out spin–orbit coupling.", "The remaining notes are on the crystal's structure and ground state.", "r²SCAN binds monovalent Cu in oxides too weakly against divalent Cu and the metal, by about 0.1 eV for each Cu atom in our test against measurement. So it makes Cu₂O unstable against CuO and Cu, though the real one is stable.", "The ground state's two gaps alone don't show whether spin–orbit coupling has inverted the bands.", "With spin–orbit coupling a gap in r²SCAN is usually too narrow, unless the bands are inverted, so it needn't be nearer the real one than the gap without.", "The magnetic orders were compared without spin–orbit coupling, which is strong on Ir, and can change which is lowest.", "r²SCAN can choose the wrong magnetic order, or give one to a crystal that really has none."], "caution": "The crystal's structure or ground state is in some doubt; see the notes after the results.", "structure": {"cell": {"a": 8.982, "b": 9.308, "c": 6.458, "beta": 89.89}, "sites": [["Ca", "4e", 0, 0.0994, 0.25], ["Ca", "8f", 0.1887, 0.4228, 0.3775], ["Cu", "4e", 0, 0.6836, 0.25], ["Ir", "4c", 0.25, 0.25, 0], ["O", "8f", 0.054, 0.3481, 0.0426], ["O", "8f", 0.1427, 0.0685, 0.934], ["O", "8f", 0.2154, 0.3183, 0.7055]], "relaxed_in": "r²SCAN", "starting_structure": "a measured one from the Crystallography Open Database"}, "values": {"mean_charges_e": {"Ca": 1.59, "Cu": 1.03, "Ir": 1.65, "O": -1.24}, "mean_basin_volumes_Å3": {"Ca": 11.6, "Cu": 11.2, "Ir": 11.5, "O": 12.9}}, "ground_state": {"method": "r²SCAN", "program": "our DFT code", "energy_above_hull_meV_per_atom": 38, "magnetic_order": "antiferromagnetic"}, "notes_on_the_results": {"notes": ["The remaining notes are on the crystal's structure and ground state.", "Without a U, the gap in r²SCAN of a compound with moments on an open d shell can be several times too narrow."]}, "run_times": {"this_property": ["Our DFT code, r²SCAN single point with Bader charges (22 atoms, 384 k-points, spin-polarised): 4.3 min on 16 vCPUs (AMD EPYC)."]}}